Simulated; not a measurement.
{"formula": "C17H14ClNO", "space_group": "P2_1", "property": "refractive index and optical absorption", "method": {"name": "r²SCAN+rVV10 by independent particles, moved to HSE06's gap, without excitons, local fields, phonons or spin–orbit coupling", "program": "dft", "known_error": "In our tests on three crystals of molecules or rare-gas atoms the refractive index was 6 to 9% too high, partly because their relaxed cells are denser than the measured ones."}, "notes": ["Local fields, which are strong in a molecule or a molecular ion, would lower the index most along its bonds, and can halve the birefringence, though they hardly changed a carbonate's.", "The onsets rest on HSE06's gap, which is too narrow in such crystals, and leave out excitons, which lower a real edge and so take back much of that error, or reverse it. In our two tests, that gap lay 0.3 and 0.4 eV above the measured edge of absorption.", "Coordinates of k are in the reciprocal axes of the conventional cell.", "The remaining notes are on the crystal's structure and ground state.", "In a crystal of molecules, the gap in r²SCAN+rVV10 was typically 35 to 45% narrower than by G₀W₀ in our tests."], "structure": {"cell": {"a": 4.957, "b": 8.751, "c": 16.23, "beta": 94.89}, "sites": [["C", "2a", 0.025, 0.0089, 0.4223], ["C", "2a", 0.0495, 0.9906, 0.8482], ["C", "2a", 0.0486, 0.3946, 0.6344], ["C", "2a", 0.0664, 0.5, 0.0893], ["C", "2a", 0.0901, 0.8331, 0.7233], ["C", "2a", 0.1079, 0.522, 0.5059], ["C", "2a", 0.112, 0.4145, 0.9477], ["C", "2a", 0.1872, 0.9749, 0.7728], ["C", "2a", 0.1944, 0.51, 0.0146], ["C", "2a", 0.2362, 0.4225, 0.8746], ["C", "2a", 0.2602, 0.2951, 0.6205], ["C", "2a", 0.3186, 0.423, 0.4917], ["C", "2a", 0.3421, 0.1679, 0.6782], ["C", "2a", 0.3968, 0.3112, 0.5494], ["C", "2a", 0.4045, 0.6148, 0.006], ["C", "2a", 0.4424, 0.5281, 0.8678], ["C", "2a", 0.4724, 0.1248, 0.0673], ["H", "2a", 0.0523, 0.6393, 0.2948], ["H", "2a", 0.0492, 0.8328, 0.0462], ["H", "2a", 0.0577, 0.8835, 0.3103], ["H", "2a", 0.0475, 0.6099, 0.4611], ["H", "2a", 0.1239, 0.3457, 0.2976], ["H", "2a", 0.116, 0.7307, 0.7613], ["H", "2a", 0.188, 0.0869, 0.4112], ["H", "2a", 0.1747, 0.3466, 0.8237], ["H", "2a", 0.2069, 0.8208, 0.6696], ["H", "2a", 0.3104, 0.2057, 0.0741], ["H", "2a", 0.4057, 0.9665, 0.7891], ["H", "2a", 0.4217, 0.4349, 0.4357], ["H", "2a", 0.473, 0.6879, 0.0575], ["H", "2a", 0.4389, 0.7338, 0.4605], ["O", "2a", 0.425, 0.6153, 0.316], ["N", "2a", 0.1449, 0.1121, 0.7219], ["Cl", "2a", 0.4011, 0.0387, 0.2237]], "relaxed_in": "r²SCAN+rVV10", "starting_structure": "a measured one from the Crystallography Open Database"}, "values": {"refractive_index_at_long_wavelengths": 1.78, "electronic_permittivity": 3.18, "refractive_index_at_589_nm": 1.84, "refractive_index_at_589_nm_by_polarisation": {"at 35° from a": 1.67, "along b": 1.71, "at 30° from c": 2.1}, "birefringence_at_long_wavelengths": 0.369, "birefringence_at_589_nm": 0.427, "abbe_number": 19, "onset_of_direct_absorption_at_1_per_μm_eV": 4.33, "onset_above_band_gap_eV": 0.08, "onset_of_direct_absorption_at_10_per_μm_eV": 4.47, "direct_absorption_at_589_nm_per_μm": 0, "efficiency_of_an_ideal_solar_cell_0.5_μm_thick_by_direct_absorption_percent": 0.0}, "ground_state": {"method": "r²SCAN+rVV10", "program": "dft", "energy_above_hull_meV_per_atom": 257, "magnetic_order": "none"}, "notes_on_the_results": {"notes": ["Every transition is moved up by 0.76 eV, which makes the least direct gap 4.33 eV, as in HSE06. The band gap in HSE06 is 4.25 eV, and without phonons nothing is absorbed between the two.", "The transition across r²SCAN+rVV10's least direct gap, at the zone-boundary point k = (0.5, 0, 0), is weak: its Kane energy 2|p|²/m is 0.12 eV, as a mean over polarisations. That is summed over the 2 transitions within about 0.03 eV of the lowest. The first transition at that point whose mean Kane energy is 1 eV or more lies 0.15 eV higher.", "Some polarisation reaches 1 per μm at 4.33 eV, and at 4.51 eV all of them do, a spread of 0.18 eV. The first polarisation lies at 33° from c and the last at 41° from a, 87° apart.", "Up to 11 eV, the mean ε₂, smoothed by 0.1 eV, has 6 peaks, of which the lowest in energy and the most prominent are 5.3 at 4.7 eV, 3.4 at 5.2 eV, 3.7 at 5.7 eV and 2.3 at 8.1 eV."]}, "run_times": {"this_property": ["HSE06 single point with band energies (68 atoms, 8 k-points, bands at 5 k-points): 74 s on 16 vCPUs (Intel Xeon).", "r²SCAN+rVV10 single point with independent-particle optics (68 atoms, 24 k-points, 267 bands, k·p interpolation between the k-points): 1.9 min on 16 vCPUs (Intel Xeon).", "r²SCAN+rVV10 single point with independent-particle optics (68 atoms, 24 k-points, 1 k-point for the optics, 104 empty bands): 54 s on 16 vCPUs (Intel Xeon).", "Together these used 64 vCPU-minutes."]}}